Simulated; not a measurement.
{"formula": "Ba2SeS", "space_group": "R-3m", "property": "Seebeck coefficient against doping and temperature", "of": {"carriers": "electrons"}, "method": {"name": "Boltzmann equation at a constant relaxation time, on HSE06's bands with spin–orbit coupling, as our own script fitted them to its levels and r²SCAN's", "program": "The DFT code and BoltzTraP2 26.3.1", "known_error": "In our only tests with gaps over 1 eV in r²SCAN, on three oxides and TiCoSb, whose gaps reach 2.2 eV, it fell short of all 14 measured coefficients, typically by a third."}, "notes": ["BoltzTraP2 interpolated the bands from 219 k-points that symmetry leaves distinct, and misses further points near the edges by about 1 meV.", "Each mass is that of one parabolic band with as many electrons and the same conductivity or Seebeck coefficient.", "The values without an axis are for grains of all orientations side by side.", "While one sign of carrier conducts, the coefficient depends on how the relaxation time changes with energy, and not on its length. The second set of values has scattering in proportion to the density of states, which in doped crystals missed measurements by more, nearly always falling short, and sometimes had the wrong sign.", "The highest power factor is sought among the dopings of 10¹⁷ to 10²¹ per cm³ that give the coefficient the carriers' own sign, and leave the Fermi level within 0.5 eV of the gap.", "Doping only moves the Fermi level in the static crystal's bands, which is crude at 10²¹ per cm³. Phonon drag and polarons are left out, and whether the crystal can be so doped or so heated isn't calculated.", "The remaining notes are on the crystal's structure and ground state.", "The gap in r²SCAN+rVV10 is typically 20 to 30% too narrow, by our tests."], "values": {"net_doping_per_cm3": [1e+18, 1e+19, 1e+20, 1e+21], "seebeck_coefficient_microvolt_per_K": {"300 K": [-497, -301, -126, -31], "600 K": [-587, -390, -200, -63], "900 K": [-640, -442, -249, -92]}, "seebeck_coefficient_with_scattering_by_density_of_states_microvolt_per_K": {"300 K": [-449, -256, -92, -18], "600 K": [-540, -343, -159, -39], "900 K": [-592, -395, -204, -61]}, "seebeck_coefficient_by_axis_microvolt_per_K": {"a": {"300 K": [-497, -301, -126, -31], "600 K": [-587, -390, -200, -63], "900 K": [-640, -442, -249, -91]}, "c": {"300 K": [-497, -301, -126, -31], "600 K": [-587, -390, -200, -63], "900 K": [-640, -442, -249, -92]}}, "conductivity_over_relaxation_time_1e18_per_ohm_m_s": {"300 K": [0.066, 0.66, 6.5, 61], "600 K": [0.065, 0.65, 6.4, 60], "900 K": [0.064, 0.64, 6.3, 60]}, "conductivity_over_relaxation_time_by_axis_1e18_per_ohm_m_s": {"a": {"300 K": [0.066, 0.66, 6.6, 61], "600 K": [0.065, 0.65, 6.5, 61], "900 K": [0.064, 0.64, 6.3, 60]}, "c": {"300 K": [0.066, 0.66, 6.5, 60], "600 K": [0.065, 0.65, 6.4, 60], "900 K": [0.064, 0.64, 6.3, 60]}}, "fermi_level_above_the_conduction_band_bottom_eV": {"300 K": [-0.08, -0.02, 0.07, 0.34], "600 K": [-0.22, -0.1, 0.04, 0.33], "900 K": [-0.38, -0.2, -0.01, 0.32]}, "conductivity_mass_in_electron_masses": {"300 K": [0.43, 0.43, 0.43, 0.47], "600 K": [0.43, 0.43, 0.44, 0.47], "900 K": [0.44, 0.44, 0.44, 0.47]}, "seebeck_mass_in_electron_masses": {"300 K": [1.0, 1.0, 1.0, 1.0], "600 K": [1.0, 1.0, 1.0, 1.1], "900 K": [1.0, 1.0, 1.0, 1.1]}, "highest_power_factor_over_relaxation_time_1e10_W_per_m_K2_s": {"300 K": 10, "600 K": 29, "900 K": 53}, "doping_at_that_power_factor_per_cm3": {"300 K": 9e+19, "600 K": 3e+20, "900 K": 5e+20}, "seebeck_coefficient_at_that_power_factor_microvolt_per_K": {"300 K": -133, "600 K": -134, "900 K": -130}, "gap_of_these_bands_eV": 2.78}, "structure": {"cell": {"a": 4.595, "c": 22.526}, "sites": [["Ba", "6c", 0, 0, 0.2473], ["Se", "3a", 0, 0, 0], ["S", "3b", 0, 0, 0.5]], "relaxed_in": "r²SCAN+rVV10", "starting_structure": "a calculated one from the Alexandria database"}, "ground_state": {"method": "r²SCAN+rVV10", "program": "dft", "energy_above_hull_meV_per_atom": 4, "magnetic_order": "none"}, "notes_on_the_results": {"notes": ["The bands are r²SCAN's, corrected by a fit to HSE06's own levels at 56 k-points. Near the edges the fit misses a point that is left out of it by about 1 meV, on average.", "The bands have a gap of 2.78 eV, against a gap of 2.31 eV in r²SCAN with spin–orbit coupling.", "Within 0.3 eV of their bottom, the conduction bands have minima at the zone-boundary point k = (0, 0.5, 1) (3 valleys). Here k is in the reciprocal axes of the conventional cell. Valleys with a barrier of under 15 meV between them count as one."]}, "run_times": {"this_property": ["r²SCAN single point, 2 runs (4 atoms): 4 s (64 k-points) and 5 s (256 k-points) on 4 vCPUs (AMD EPYC).", "r²SCAN single point with band energies, 2 runs (4 atoms, 64 k-points): 5 s (bands at 9 k-points) and 6 s (bands at 48 k-points) on 4 vCPUs (AMD EPYC).", "r²SCAN+SOC single point with band energies, 3 runs (4 atoms, 64 k-points): from 7 s (bands at 4 k-points) to 13 s (bands at 35 k-points) on 4 vCPUs (AMD EPYC), summing to 29 s.", "r²SCAN+SOC single point with band energies, 2 runs (4 atoms, 64 k-points, bands at 108 k-points): 9 to 13 s each on 16 vCPUs (AMD EPYC).", "Gaussian-process model of a hybrid's correction to the bands, 3 runs: 1 to 2 s each on 4 vCPUs (AMD EPYC), summing to 5 s.", "HSE06+SOC single point with band energies, 2 runs (4 atoms, 32 k-points, light settings): 46 s (bands at 20 k-points) and 81 s (bands at 28 k-points) on 16 vCPUs (AMD EPYC).", "BoltzTraP2, band interpolation and Boltzmann transport (4 atoms, 6 bands, 219 irreducible k-points): 5 s on 4 vCPUs (AMD EPYC).", "BoltzTraP2, band interpolation and search for valleys (4 atoms, 6 bands, 219 irreducible k-points): 3 s on 4 vCPUs (AMD EPYC).", "Together these used 44 vCPU-minutes."]}}